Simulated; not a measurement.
{"formula": "YTaON2", "space_group": "Pnma", "property": "orbital make-up of the electronic states", "method": {"name": "r²SCAN, with Löwdin's projections of the states", "program": "our DFT code", "known_error": "In our tests on 61 crystals, our DFT code and VASP agreed within 0.05 eV on a centre and 1 point on a share nine times in ten, but another choice of orbitals often changes a share by 10 to 60% of itself, and typically moves a centre by 0.1 eV, or by 0.3 for an early metal's d and 0.7 for a metal's p."}, "notes": ["Our DFT code projects the states on free atoms' orbitals, made orthogonal by Löwdin's method, and our own script averages over energy, so counts and shares are approximate.", "A shell's centre is the mean energy of the middle 80% of its filled states, over all its element's atoms, and its marks are the means around their 10% and 90% points. Its count includes its share of the bonds, so a formally empty shell has one too.", "What a shell has below the lowest energy that is counted, as in the 2s bands of N, O and F, is left out, so its count can be short.", "Energies are from the valence-band top, and states are counted down to −12 eV. A shell may have gaps between its marks, so its centre is a mean and needn't be a level. Weight in a distant band can pull a mark far out, and the centre too.", "The shares of the highest filled and the lowest empty state are means over any states that are degenerate with them. Those within 0.3 eV can differ, since a flatter band nearby can outweigh that state.", "The rest of the states lies in shells that aren't named, such as most elements' outer s, or in no orbital, as between the atoms. Most metals' empty p shells aren't projected on, so their neighbours' counts and shares take in part of that weight.", "The d shell of Y is wide enough to take in part of the neighbours' states, so its weight in the filled states can be too high.", "These states are calculated without spin–orbit coupling, which would split Ta 5d.", "The remaining notes are on the crystal's structure and ground state.", "The gap in r²SCAN is typically 20 to 30% too narrow, by our tests.", "With spin–orbit coupling a gap in r²SCAN is usually too narrow, so it needn't be nearer the real one than the gap without."], "structure": {"cell": {"a": 5.697, "b": 7.809, "c": 5.507}, "sites": [["Y", "4c", 0.0545, 0.25, 0.4768], ["Ta", "4a", 0, 0, 0], ["O", "4c", 0.4642, 0.25, 0.6137], ["N", "8d", 0.2087, 0.5588, 0.7078]], "relaxed_in": "r²SCAN", "starting_structure": "a calculated one from the Open Quantum Materials Database"}, "values": {"filled_shells": {"Y 4d": {"electrons_per_atom": 1.3, "centre_eV": -3.25, "lower_mark_eV": -5.6, "upper_mark_eV": -1.0}, "Ta 5d": {"electrons_per_atom": 2.5, "centre_eV": -4.1, "lower_mark_eV": -6.1, "upper_mark_eV": -1.6}, "O 2p": {"electrons_per_atom": 4.9, "centre_eV": -4.76, "lower_mark_eV": -6.4, "upper_mark_eV": -2.2}, "N 2p": {"electrons_per_atom": 4.2, "centre_eV": -2.4, "lower_mark_eV": -4.8, "upper_mark_eV": -0.7}}, "shares_within_0.3_eV_of_the_valence_band_top_percent": {"N 2p": 86, "Y 4d": 5, "Ta 5d": 3, "O 2p": 2, "the rest": 3}, "shares_within_0.3_eV_of_the_conduction_band_bottom_percent": {"Ta 5d": 84, "Y 4d": 7, "N 2p": 6, "O 2p": 1, "the rest": 1}, "shares_of_the_highest_filled_state_percent": {"N 2p": 90, "Y 4d": 4, "O 2p": 3, "the rest": 3}, "shares_of_the_lowest_empty_state_percent": {"Ta 5d": 86, "Y 4d": 12, "O 2p": 1, "N 2p": 1, "the rest": 1}}, "ground_state": {"method": "r²SCAN", "program": "our DFT code", "energy_above_hull_meV_per_atom": 51, "magnetic_order": "none"}, "notes_on_the_results": {"notes": ["The remaining notes are on the crystal's structure and ground state.", "Another structure of this formula, one built by analogy with a form of LaTaON₂, in space group P1, lies 48 meV per atom below the crystal."]}, "run_times": {"this_property": ["Our DFT code, r²SCAN single point with density of states (20 atoms, 100 k-points, 700-point k-mesh for the density of states): 34 s on 16 vCPUs (Intel Xeon)."]}}